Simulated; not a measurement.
{"formula": "MnZn2", "space_group": "P-62m", "property": "electric field gradients and quadrupole couplings", "method": {"name": "r²SCAN", "program": "dft", "known_error": "In our tests on 74 crystals, none a known magnet or with a U, 83 quadrupole couplings lay typically 10% from the measured ones, but small ones can be far off, and in four salts with nearly degenerate d orbitals Fe's Mössbauer splittings were mostly 1.6 to 3 times too large."}, "notes": ["The gradients are for atoms at rest. Vzz is the tensor's principal value of largest size. A coupling is the size of eQVzz/h, for the isotope's tabulated quadrupole moment Q (Stone, IAEA, INDC(NDS)-0833, 2021). A site's number counts its element's sites in the structure's order.", "The gradients are those of the magnetic state, whose order, uneven filling of the orbitals or slight distortion can give a site a gradient or an asymmetry that the structure's symmetry forbids. Where it makes a site's atoms differ, the largest is given. An NQR line leaves out the hyperfine field of that order, which would split it.", "The remaining notes are on the crystal's structure and ground state.", "A non-collinear magnetic order, of which none was calculated, may be lower.", "r²SCAN can give a metal moments that are too large, or that the real one lacks, and can choose the wrong order.", "r²SCAN's large moments on Mn made several metals' volumes over 5% too large in our tests."], "caution": "Some of these results are doubtful; see the notes after them.", "values": {"sites": {"Mn": {"Vzz_1e21_V_per_m2": -2.78, "asymmetry": 0.1, "Vzz_axis": "along c (towards a neighbouring Mn)", "isotope": "55Mn", "quadrupole_coupling_size_MHz": 22.2, "highest_NQR_line_MHz": 6.65}, "Zn1": {"Vzz_1e21_V_per_m2": 3.89, "asymmetry": 0.0, "isotope": "67Zn", "quadrupole_coupling_size_MHz": 11.5, "highest_NQR_line_MHz": 3.44}, "Zn2": {"Vzz_1e21_V_per_m2": 3.1, "asymmetry": 0.0, "isotope": "67Zn", "quadrupole_coupling_size_MHz": 9.15, "highest_NQR_line_MHz": 2.74}, "Zn3": {"Vzz_1e21_V_per_m2": 2.36, "asymmetry": 0.25, "isotope": "67Zn", "quadrupole_coupling_size_MHz": 6.96, "highest_NQR_line_MHz": 2.06}}}, "structure": {"cell": {"a": 7.32, "c": 2.743}, "sites": [["Mn", "3f", 0.3577, 0, 0], ["Zn", "1a", 0, 0, 0], ["Zn", "2d", "1/3", "2/3", 0.5], ["Zn", "3g", 0.692, 0, 0.5]], "relaxed_in": "r²SCAN", "starting_structure": "a calculated one from the Alexandria database"}, "ground_state": {"method": "r²SCAN", "program": "dft", "energy_above_hull_meV_per_atom": 5, "magnetic_order": "antiferromagnetic"}, "notes_on_the_results": {"notes": ["By Löwdin's projections, Mn's d orbitals hold 5.74 electrons, and dxy + dx²−y² − (dxz + dyz)/2 − dz² is +0.03, with z along the axis of Vzz. These counts move charge from anions to cations, so they compare only between sites with like neighbours, and to about 0.03 electron. A positive imbalance makes Vzz more positive, but uneven p orbitals, which aren't counted, often outweigh it.", "At Zn1, Zn2 and Zn3, a coarser mesh of k-points may change the gradient by up to a quarter, or by 0.04 × 10²¹ V/m² where it is small.", "The remaining notes are on the crystal's structure and ground state.", "Another structure of this formula, one built by analogy with a form of MnBe₂, in space group P6_3/mmc, lies 5 meV per atom below the crystal.", "Against the structure on which the magnetic orders were first compared, the lowest one's relaxation strains the crystal by up to 1.8% and shifts atoms by up to 0.06 Å."]}, "run_times": {"this_property": ["r²SCAN single point with electric field gradients, 2 runs (18 atoms, spin-polarised): 59 s (441 k-points) and 89 s (972 k-points) on 16 vCPUs (AMD EPYC).", "r²SCAN single point (18 atoms, 432 k-points, spin-polarised): 70 s on 16 vCPUs (AMD EPYC).", "Together these used 58 vCPU-minutes."]}}